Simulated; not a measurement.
{"title": "Ga dissolved in NbSi₂", "series": ["Ga in silicides, between the sites", "Ga in silicides, on a metal's site", "Ga in silicides, on a non-metal's site", "Guests in NbSi₂, between the sites", "Guests in NbSi₂, on the Nb site", "Guests in NbSi₂, on the Si site"], "method": "Plane-wave PAW DFT in our DFT code, in a neutral periodic cell of the ideal crystal, of fixed size, at 0 K, with no zero-point energy or spin–orbit coupling. The learned potential PET-OMat-S 1.0 proposed starting structures, and gives none of the values. r²SCAN relaxed them with quicker settings: a 2×2×2 k-mesh, a smearing of 0.2 eV, coarser grids, larger cores for a host's late metals, and plane waves that fade out around 390 eV. r²SCAN's energies are single points at those structures, on a 5×5×5 mesh (interpolated from a coarser one) with that cutoff at 390 eV and a search for lower electronic and magnetic states, and are extrapolated from a smearing of 0.1 eV to none. PBEsol, RPBE and optB86b-vdW gave single points on the coarse mesh, with spin only where r²SCAN has moments and with those structures stretched to each one's own lattice, and take r²SCAN's correction for the mesh.", "definitions": "A solution energy is that of putting one guest atom in the crystal, and is positive where that costs energy. The guest comes from orthorhombic (α) Ga. A removed host atom goes to a reservoir at either of two limits. Each is where the host meets that pure element (body-centred cubic Nb; diamond-cubic Si) or, if that comes first, where the other element's vacancies cost nothing. Each method has its own limits, which are named as in r²SCAN. These are outer bounds, which ignore antisites, the host's other compounds and any that the guest would form. A relaxation volume is by how much the defect would swell the crystal at a fixed shape (which the bulk modulus also assumes), from the cell's pressure. The strain energy is roughly what that swelling would take off the solution energy, and hasn't been taken off. A route's highest saddle includes the making of any vacancy, and so is its activation energy in equilibrium, along its easiest direction. Routes and sites that aren't listed aren't compared, and may be lower.", "known_errors": "These solution energies haven't been checked against measurements. Interstitials' barriers in compounds haven't been checked against measurements. In compounds, activation energies were on average 51% off the measured ones, and 9 of 10 were too high. That misses our mark for the values. In tests, a final mesh 1.6 times as dense moved 9 solution energies by 0.03 eV on average (0.9% of their size, and 0.06 eV at most). Cells of twice the size moved 15 solution energies by 0.05 eV on average (1.4% of their size, and 0.19 eV at most). VASP in our DFT code's place moved 9 solution energies by 0.01 eV on average (0.3% of their size, and 0.03 eV at most).", "host": {"name": "NbSi₂", "structure": "CrSi₂ type", "space_group": "P6_222 (180)", "r²SCAN lattice constants, Å": [4.795, 4.795, 6.582], "r²SCAN bulk modulus, GPa": 185, "supercell": "162 sites, at least 13.16 Å from their images", "formation energy, eV per atom": {"r²SCAN": -0.54, "PBEsol": -0.66, "RPBE": -0.53, "optB86b-vdW": -0.53}, "r²SCAN mean Bader charges, e": {"Nb": 0.9, "Si": -0.45}, "r²SCAN chemical potentials, in eV from the pure elements'": {"Nb-rich": {"Nb": 0.0, "Si": -0.8}, "Si-rich": {"Nb": -1.61, "Si": 0.0}}}, "sites": {"on the Nb site": {"solution energy, eV": {"against pure Nb": {"r²SCAN": 4.48, "PBEsol": 4.08, "RPBE": 4.08, "optB86b-vdW": 4.08}, "Nb-rich": {"r²SCAN": 4.48, "PBEsol": 4.08, "RPBE": 4.08, "optB86b-vdW": 4.08}, "Si-rich": {"r²SCAN": 2.88, "PBEsol": 2.1, "RPBE": 2.51, "optB86b-vdW": 2.49}}, "agreement": "r²SCAN, PBEsol, RPBE and optB86b-vdW put its value against pure Nb from 4.08 to 4.48 eV, a spread of 9% of r²SCAN's value.", "in r²SCAN": {"guest's nearest atoms' distances, Å": {"Si": [2.57, 2.57, 2.59, 2.64, 2.64, 2.74, 2.75, 2.98, 2.98], "Nb": [2.95, 2.95]}, "guest's Bader charge, e": 0.32, "guest's Bader volume, Å³": 13.3, "guest's moment, μB": 0.0, "relaxation volume, Å³": 1.9, "those distances in the perfect crystal, Å": {"Si": [2.61, 2.61, 2.61, 2.61, 2.74, 2.74, 2.74, 2.74, 2.84, 2.84], "Nb": [3.25, 3.25, 3.25, 3.25]}, "guest's distance from the site, Å": 0.46, "largest move of a host atom, Å": 0.22, "strain energy of the fixed cell, eV": 0.0, "atoms around the guest (x y z from it, Å)": "Si 1.23 -0.17 -2.25; Si -1.23 -0.17 2.25; Si 0.00 -2.59 0.00; Si -2.48 -0.91 -0.03; Si 2.48 -0.91 0.03; Si -1.16 1.15 -2.20; Si 1.15 1.15 2.21; Nb -1.16 -1.61 -2.18; Nb 1.17 -1.61 2.18; Si -2.37 1.80 0.03; Si 2.37 1.80 -0.02; Si 0.00 3.35 0.00"}}, "on the Si site": {"solution energy, eV": {"against pure Si": {"r²SCAN": 0.36, "PBEsol": 0.52, "RPBE": 0.45, "optB86b-vdW": 0.4}, "Nb-rich": {"r²SCAN": -0.44, "PBEsol": -0.47, "RPBE": -0.34, "optB86b-vdW": -0.4}, "Si-rich": {"r²SCAN": 0.36, "PBEsol": 0.52, "RPBE": 0.45, "optB86b-vdW": 0.4}}, "agreement": "r²SCAN, PBEsol, RPBE and optB86b-vdW put its value against pure Si from 0.36 to 0.52 eV, a spread of 44% of r²SCAN's value.", "in r²SCAN": {"guest's nearest atoms' distances, Å": {"Si": [2.58, 2.58, 2.68, 2.8, 2.8, 3.17, 3.18, 3.29, 3.29], "Nb": [2.65, 2.66, 2.79, 2.79, 2.84]}, "guest's Bader charge, e": -0.15, "guest's Bader volume, Å³": 13.9, "guest's moment, μB": 0.0, "relaxation volume, Å³": 2.8, "those distances in the perfect crystal, Å": {"Si": [2.56, 2.56, 2.63, 2.84, 2.84, 3.16, 3.16], "Nb": [2.61, 2.61, 2.74, 2.74, 2.84]}, "guest's distance from the site, Å": 0.04, "largest move of a host atom, Å": 0.05, "strain energy of the fixed cell, eV": 0.0, "atoms around the guest (x y z from it, Å)": "Si -0.04 -1.35 -2.20; Si -1.19 0.63 2.20; Nb 0.02 1.42 -2.24; Nb 1.24 -0.70 2.24; Si -2.32 -1.34 0.00; Nb -2.40 1.41 0.01; Nb 0.02 -2.79 0.00; Si 0.08 2.80 -0.01; Si 2.46 -1.33 0.01; Nb 2.46 1.42 0.00; Si -2.31 -0.02 -2.18; Si -1.17 -1.99 2.19; Si 2.46 -0.02 -2.19; Si 1.22 2.14 2.19"}}, "added, as an interstitial": {"solution energy, eV": {"r²SCAN": 3.45, "PBEsol": 3.58, "RPBE": 3.55, "optB86b-vdW": 3.47}, "agreement": "r²SCAN, PBEsol, RPBE and optB86b-vdW put it from 3.45 to 3.58 eV, a spread of 4% of r²SCAN's value.", "in r²SCAN": {"form": "The guest is on a site of Si, 0.5 Å from its centre. An atom of Si (2.3 Å from the guest) lies off the sites, 2.22 Å from an atom of Si.", "guest's nearest atoms' distances, Å": {"Si": [2.26, 2.49, 2.57, 2.82, 2.88], "Nb": [2.52, 2.57, 2.73, 2.83]}, "guest's moment, μB": 0.0, "relaxation volume, Å³": 20.1, "atoms around the guest (x y z from it, Å)": "Si 1.61 0.76 1.39; Si 0.44 1.41 -2.00; Nb 0.38 -1.44 -2.03; Nb -2.12 -1.43 0.25; Si -2.16 1.37 0.28; Nb -0.84 0.73 2.50; Si 0.30 -2.80 0.24; Nb 0.36 2.80 0.25; Si -2.11 0.03 -1.96; Nb 2.80 -1.38 0.24; Si -0.83 -2.13 2.44; Si 2.67 -0.02 -2.01; Si 1.84 -1.01 2.72; Si 3.22 1.29 -0.05", "strain energy of the fixed cell, eV": 0.1}}}, "compared": {"Nb-rich": {"lowest of these sites": {"r²SCAN": "Si site", "PBEsol": "Si site", "RPBE": "Si site", "optB86b-vdW": "Si site"}, "each route's highest saddle over the guest on its lowest site, eV": {"as an interstitial": {"r²SCAN": 4.57, "PBEsol": 4.6, "RPBE": 4.49, "optB86b-vdW": 4.48}, "by Si vacancies": {"r²SCAN": 2.33, "PBEsol": 2.51, "RPBE": 2.19, "optB86b-vdW": 2.33}}, "lowest of these routes": {"r²SCAN": "by Si vacancies", "PBEsol": "by Si vacancies", "RPBE": "by Si vacancies", "optB86b-vdW": "by Si vacancies"}}, "Si-rich": {"lowest of these sites": {"r²SCAN": "Si site", "PBEsol": "Si site", "RPBE": "Si site", "optB86b-vdW": "Si site"}, "each route's highest saddle over the guest on its lowest site, eV": {"as an interstitial": {"r²SCAN": 3.77, "PBEsol": 3.61, "RPBE": 3.7, "optB86b-vdW": 3.68}, "by Si vacancies": {"r²SCAN": 3.13, "PBEsol": 3.49, "RPBE": 2.98, "optB86b-vdW": 3.13}}, "lowest of these routes": {"r²SCAN": "by Si vacancies", "PBEsol": "by Si vacancies", "RPBE": "by Si vacancies", "optB86b-vdW": "by Si vacancies"}}}, "run_times": ["r²SCAN relaxation of the perfect supercell, in our DFT code (162 atoms): 75 s on 16 vCPUs (AMD EPYC).", "r²SCAN single points at the full cutoff, on the fine mesh with a search for lower electronic states, and on the coarse mesh, in our DFT code, 9 runs (162 to 163 atoms): 32 to 38 s each on one H100.", "single points in PBEsol, RPBE, optB86b-vdW, in our DFT code, 4 runs (162 to 163 atoms): 11 to 50 s each on one H100.", "relaxations of a reference crystal or molecule in each functional, in our DFT code, 8 runs (1 to 9 atoms): 5 to 217 s each on 8 vCPUs (AMD EPYC, Intel Xeon).", "a search for single sites' forms with the learned potential PET-OMat-S 1.0, which only proposes structures, 2 runs (162 atoms): 59 to 80 s each on 4 vCPUs (AMD EPYC).", "r²SCAN relaxations of one site, in our DFT code, 2 runs (162 atoms): 126 to 248 s each on 8 vCPUs (AMD EPYC 9755, Intel Xeon 6975P-C).", "a search for forms and paths with the learned potential PET-OMat-S 1.0, which only proposes structures (163 atoms): 1,745 s on 8 vCPUs (AMD EPYC).", "a stretch of the search for the lowest path, which is many r²SCAN relaxations and elastic bands, in our DFT code (163 atoms): 293 s on one H100."]}